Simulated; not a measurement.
{"formula": "BaPdSi2", "space_group": "Pmmn", "property": "orbital make-up of the electronic states", "method": {"name": "r²SCAN, with Löwdin's projections of the states", "program": "our DFT code", "known_error": "In our tests on 61 crystals, our DFT code and VASP agreed within 0.05 eV on a centre and 1 point on a share nine times in ten, but another choice of orbitals often changes a share by 10 to 60% of itself, and typically moves a centre by 0.1 eV, or by 0.3 for an early metal's d and 0.7 for a metal's p."}, "notes": ["Our DFT code projects the states on free atoms' orbitals, made orthogonal by Löwdin's method, and our own script averages over energy, so counts and shares are approximate.", "A shell's centre is the mean energy of the middle 80% of its filled states, over all its element's atoms, and its marks are the means around their 10% and 90% points. Its count includes its share of the bonds, so a formally empty shell has one too.", "Energies are from the Fermi level, and states are counted down to −12 eV, or −17 for Ba 5p and Si 3p. A shell may have gaps between its marks, so its centre is a mean and needn't be a level. Weight in a distant band can pull a mark far out, and the centre too.", "Densities of states are of both spins, and are converged to about 5%, except beside narrow peaks and in dips. Those at the Fermi level are averaged over about 0.1 eV, so beside a steep edge they take in its tail.", "The rest of the states lies in shells that aren't named, such as most elements' outer s, or in no orbital, as between the atoms. Most metals' empty p shells aren't projected on, so their neighbours' counts and shares take in part of that weight.", "The empty d shell of Ba is projected on for the shares, and not for the counts.", "The d shell of Ba is wide enough to take in part of the neighbours' states, so its weight at the Fermi level can be too high.", "These states are calculated without spin–orbit coupling, which would split Ba 5p."], "structure": {"origin_choice": 2, "cell": {"a": 4.19, "b": 6.725, "c": 6.485}, "sites": [["Ba", "2a", 0.25, 0.25, 0.1198], ["Pd", "2b", 0.25, 0.75, 0.4182], ["Si", "4e", 0.25, 0.0557, 0.6316]], "relaxed_in": "r²SCAN", "starting_structure": "a calculated one from the Open Quantum Materials Database"}, "values": {"filled_shells": {"Ba 5p": {"electrons_per_atom": 6.0, "centre_eV": -13.6, "lower_mark_eV": -13.9, "upper_mark_eV": -12.8}, "Pd 4d": {"electrons_per_atom": 9.3, "centre_eV": -4.13, "lower_mark_eV": -6.2, "upper_mark_eV": -2.2}, "Si 3p": {"electrons_per_atom": 3.1, "centre_eV": -3.13, "lower_mark_eV": -7.9, "upper_mark_eV": -0.6}}, "states_at_the_fermi_level_per_eV_per_atom": 0.34, "mean_states_per_eV_per_atom_in_ranges_from_the_fermi_level": {"−1.5 to 0 eV": 0.49, "−0.3 to 0 eV": 0.37, "0 to 0.3 eV": 0.28, "0 to 1.5 eV": 0.29}, "shares_at_the_fermi_level_percent": {"Si 3p": 47, "Ba 5d": 28, "Pd 4d": 13, "the rest": 12}, "states_at_the_fermi_level_per_eV_per_atom_of_its_element": {"Ba 5d": 0.38, "Pd 4d": 0.18, "Si 3p": 0.32}}, "ground_state": {"method": "r²SCAN", "program": "our DFT code", "energy_above_hull_meV_per_atom": 20, "magnetic_order": "none"}, "notes_on_the_results": {"notes": ["Within 1.5 eV of the Fermi level the density of states, per eV and atom and averaged over about 0.1 eV, is highest (0.62) at −1.40 eV. It stays above half of that from −2.83 to +0.08 eV, which reaches beyond those 1.5 eV. Within 1.5 eV of the Fermi level it is lowest (0.23) at +0.40 eV."]}, "run_times": {"this_property": ["Our DFT code, r²SCAN single point with density of states, 2 runs (8 atoms, 324 k-points, 1,600-point k-mesh for the density of states): 23 s each on 16 vCPUs.", "Of these, the runs added for the analysis of the shells (methods run: r²SCAN) used 6.1 vCPU-minutes.", "Of these, the runs added for the analysis of the Fermi level (methods run: r²SCAN) used 6.1 vCPU-minutes.", "A calculation may also rest on runs that weren't added for it."]}}